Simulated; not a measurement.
{"formula": "Sb2Te2Se", "space_group": "R-3m", "property": "the elastic constants, and the bulk, shear and Young's moduli, in a hybrid", "method": {"name": "small strains in a hybrid, starting from the crystal as relaxed in r²SCANh", "program": "dft", "run_in": "r²SCANh", "as_run": ["The DFT code strained the relaxed crystal in r²SCANh. Its stresses are corrected for a coarse k-mesh by runs of r²SCAN."], "by_quantity": ["bulk modulus: r²SCANh, Hill's mean"], "in_general": "The crystal is strained slightly along each independent direction, in the hybrid that relaxed it and its own magnetic order. Each cell's atoms are relaxed on a coarse k-mesh, and r²SCAN's change of stress on a fine one corrects for that, except in a magnetic or correlated insulator, or where a strain nearly closes r²SCAN's gap. The moduli are Hill's means at 0 K. The DFT code relaxes the crystal and each strained cell's atoms, and gives the stresses. Our own scripts combine them and fit the constants.", "caveats": ["Those differ slightly, which adds to the error of any difference between the runs, and can by itself fail a check."]}, "notes": ["The DFT code strained the relaxed crystal in r²SCANh. Its stresses are corrected for a coarse k-mesh by runs of r²SCAN."], "caution": "Some of these results are doubtful; see the notes after them.", "structure": {"cell": {"a": 4.205, "c": 31.444}, "sites": [["Sb", "6c", 0, 0, 0.3903], ["Te", "6c", 0, 0, 0.2218], ["Se", "3a", 0, 0, 0]], "relaxed_in": "r²SCANh", "starting_structure": "a measured one from the Crystallography Open Database"}, "values": {"bulk_modulus_in_GPa": 22, "shear_modulus_in_GPa": 14, "Young's_modulus_in_GPa": 35}, "notes_on_the_results": {"notes": ["Elastic constants in GPa (atoms relaxed under strains of about 1%, x along a and y in the plane of a and b): C₁₁ = 77.1, C₁₂ = 18.6, C₁₃ = 9.8, C₃₃ = 19.0, C₄₄ = 6.8, C₁₄ = −3.6.", "A polycrystal, by Hill's mean: bulk modulus 22.5 GPa, shear modulus 13.9 GPa, Young's modulus 34.5 GPa, Poisson's ratio 0.24. The crystal is so anisotropic that the mean is only a rough guide, since Reuss's and Voigt's bounds put the bulk modulus between 17.2 and 27.7 GPa and the shear modulus between 10.2 and 17.6 GPa.", "Held at r²SCANh's lattice and not its own, and with its atoms relaxed, r²SCAN gives a bulk modulus of 22.9 GPa and a shear modulus of 14.8 GPa."]}, "run_times": {"this_calculation": ["r²SCAN relaxation in a fixed cell for the elastic constants, 5 runs (5 atoms, 16×16×16 k-mesh): from 37 s to 1.7 min (both of those: 4 steps) on 16 vCPUs (AMD EPYC), summing to 6.8 min.", "r²SCANh relaxation in a fixed cell for the elastic constants, 4 runs (5 atoms, 50 k-points, 3 steps): 15 to 32 s each on 16 vCPUs (AMD EPYC), summing to 83 s.", "r²SCAN single point for the elastic constants, 4 runs (5 atoms, 50 k-points): 4 s each on 4 vCPUs (AMD EPYC), summing to 16 s.", "r²SCAN single point for the elastic constants, 4 runs (5 atoms, 16×16×16 k-mesh): 25 to 29 s each on 16 vCPUs (AMD EPYC), summing to 1.8 min.", "Together these used 2.7 vCPU-hours."]}}